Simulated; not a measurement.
{"formula": "Rb3Na(SeO3)2", "space_group": "P-3m1", "property": "Bader charges", "method": {"name": "r²SCAN, with Bader's analysis of the density", "program": "our DFT code", "known_error": "In our tests on over 100 crystals, our DFT code's and VASP's mean charges of an element differed by 0.01 e in the median, and by about 0.3 e at most, in perchlorates, where our DFT code's match a calculation with all the electrons."}, "notes": ["A Bader charge is not an oxidation state: in a salt it's usually smaller, and in an alloy it also counts how the atoms share the space.", "Our own script averages the atoms' charges, and gives any maximum of the density on a bond between two like atoms of a non-metal or metalloid to those atoms.", "The remaining notes are on the crystal's structure and ground state.", "The gap in r²SCAN is typically 20 to 30% too narrow, by our tests."], "structure": {"cell": {"a": 6.049, "c": 7.323}, "sites": [["Rb", "1a", 0, 0, 0], ["Rb", "2d", "1/3", "2/3", 0.3466], ["Na", "1b", 0, 0, 0.5], ["Se", "2d", "1/3", "2/3", 0.8045], ["O", "6i", 0.1864, 0.8136, 0.7074]], "relaxed_in": "r²SCAN", "starting_structure": "a calculated one from the Alexandria database"}, "values": {"mean_charges_e": {"Rb": 0.86, "Na": 0.91, "Se": 1.91, "O": -1.22}, "mean_basin_volumes_Å3": {"Rb": 25.9, "Na": 8.9, "Se": 20.5, "O": 17.4}}, "ground_state": {"method": "r²SCAN", "program": "our DFT code", "energy_above_hull_meV_per_atom": 0, "magnetic_order": "none"}, "run_times": {"this_property": ["Our DFT code, r²SCAN single point with Bader charges (12 atoms, 144 k-points): 16 s on 4 vCPUs (Intel Xeon)."]}}